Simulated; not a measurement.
{"series": "added HCl (2/3 for each (1×1) cell), on H-ended (111) faces of the class: group IV", "what_changes": "the material, and with it the slab's cell and thickness", "about": "These values are gathered from the members' own records, and the series may have further members that aren't given here. A pair of members is compared in the methods that have both. The methods disagree on it if two put it in opposite orders, each by more than any stated margin, and it's otherwise too close to tell if one is within that margin. Signs are counted likewise. A percentage is null where the mean size is within the margin. Agreement between methods doesn't show that they're right.", "quantities": [{"quantity": "the mean energy of HCl(g) → HCl(surface, split or whole), in eV", "methods_and_checks": ["r²SCAN+rVV10, on the lowest structures that a search on learned potentials and DFT's relaxations found. A mean or a change counts from the starting surface. RPBE, rev-vdW-DF2 and HSE06 are single points on the r²SCAN+rVV10 structures and lattice, and of those only rev-vdW-DF2 has dispersion. The cell keeps the untreated lattice, so a modified layer can be strained. Energies have no zero-point, thermal or spin–orbit terms, and none is a barrier. Against measurements, r²SCAN+rVV10 overbound atoms on metals by a mean 12% of their bonds (28% for halogens), where RPBE erred by 5%, and its shifts of levels were off by 38%. Both missed our marks. No binding energy was checked on a semiconductor."], "members": [{"member": "Ge(111), with one H on each top Ge atom, at 4.8 per nm²", "note": "Back bonds broken in the cell: 6. Added atoms that lie beneath a neighbour: 1. Atoms other than H, N, O, S and halogens that lie over 1.2 Å from the starting places that they best match: 3 Ge (up to 4.4 Å; 3 lifted by over 1.5 Å, and at most 3.6). Still whole: 0 of the 6 HCl.", "r²SCAN+rVV10": -0.27, "RPBE": 0.0, "rev-vdW-DF2": -0.23, "HSE06": -0.11}, {"member": "Si(111), with one H on each top Si atom, at 5.2 per nm²", "note": "Back bonds broken in the cell: 6. Added atoms that lie beneath a neighbour: 1. Atoms other than H, N, O, S and halogens that lie over 1.2 Å from the starting places that they best match: 3 Si (up to 4.3 Å; 3 lifted by over 1.5 Å, and at most 3.6). Still whole: 0 of the 6 HCl.", "r²SCAN+rVV10": -0.71, "RPBE": -0.38, "rev-vdW-DF2": -0.66, "HSE06": -0.52}], "agreement": {"margin": 0.03, "all methods": {"on_each_member's_sign": {"agree": 1, "disagree": 0, "too_close_to_tell": 1}, "on_each_pair's_order": {"agree": 1, "disagree": 0}}, "RPBE against r²SCAN+rVV10": {"on_each_member's_sign": {"agree": 1, "disagree": 0, "too_close_to_tell": 1}, "on_each_pair's_order": {"agree": 1, "disagree": 0}, "mean_difference": 0.3, "mean_absolute_difference_as_percent_of_the_mean_size": 61.2, "mean_absolute_difference_in_changes_between_members_as_percent_of_their_mean_size": 13.6}, "rev-vdW-DF2 against r²SCAN+rVV10": {"on_each_member's_sign": {"agree": 2, "disagree": 0}, "on_each_pair's_order": {"agree": 1, "disagree": 0}, "mean_difference": 0.045, "mean_absolute_difference_as_percent_of_the_mean_size": 9.2, "mean_absolute_difference_in_changes_between_members_as_percent_of_their_mean_size": 2.3}, "HSE06 against r²SCAN+rVV10": {"on_each_member's_sign": {"agree": 2, "disagree": 0}, "on_each_pair's_order": {"agree": 1, "disagree": 0}, "mean_difference": 0.175, "mean_absolute_difference_as_percent_of_the_mean_size": 35.7, "mean_absolute_difference_in_changes_between_members_as_percent_of_their_mean_size": 6.8}}}, {"quantity": "the rise of the vacuum level over the slab's inside, in eV", "methods_and_checks": ["r²SCAN+rVV10, on the lowest structures that a search on learned potentials and DFT's relaxations found. A mean or a change counts from the starting surface. RPBE, rev-vdW-DF2 and HSE06 are single points on the r²SCAN+rVV10 structures and lattice, and of those only rev-vdW-DF2 has dispersion. The cell keeps the untreated lattice, so a modified layer can be strained. Energies have no zero-point, thermal or spin–orbit terms, and none is a barrier. Against measurements, r²SCAN+rVV10 overbound atoms on metals by a mean 12% of their bonds (28% for halogens), where RPBE erred by 5%, and its shifts of levels were off by 38%. Both missed our marks. No binding energy was checked on a semiconductor. A rebuilt layer's shift of levels depends on the structure that its search ended in, which all the methods share. In 76 such layers a second search moved it by a mean 22% (0.24 eV) in r²SCAN+rVV10, and by up to 2 eV, with a change of sign. It moved 78 plain overlayers' shifts by a mean 4%, and seven of those by 0.05 to 0.5 eV."], "members": [{"member": "Ge(111), with one H on each top Ge atom, at 4.8 per nm²", "r²SCAN+rVV10": 0.98, "RPBE": 0.97, "rev-vdW-DF2": 0.95, "HSE06": 1.03}, {"member": "Si(111), with one H on each top Si atom, at 5.2 per nm²", "r²SCAN+rVV10": 0.63, "RPBE": 0.62, "rev-vdW-DF2": 0.61, "HSE06": 0.68}], "agreement": {"margin": 0.03, "all methods": {"on_each_member's_sign": {"agree": 2, "disagree": 0}, "on_each_pair's_order": {"agree": 1, "disagree": 0}}, "RPBE against r²SCAN+rVV10": {"on_each_member's_sign": {"agree": 2, "disagree": 0}, "on_each_pair's_order": {"agree": 1, "disagree": 0}, "mean_difference": -0.01, "mean_absolute_difference_as_percent_of_the_mean_size": 1.2, "mean_absolute_difference_in_changes_between_members_as_percent_of_their_mean_size": 0.0}, "rev-vdW-DF2 against r²SCAN+rVV10": {"on_each_member's_sign": {"agree": 2, "disagree": 0}, "on_each_pair's_order": {"agree": 1, "disagree": 0}, "mean_difference": -0.025, "mean_absolute_difference_as_percent_of_the_mean_size": 3.1, "mean_absolute_difference_in_changes_between_members_as_percent_of_their_mean_size": 2.9}, "HSE06 against r²SCAN+rVV10": {"on_each_member's_sign": {"agree": 2, "disagree": 0}, "on_each_pair's_order": {"agree": 1, "disagree": 0}, "mean_difference": 0.05, "mean_absolute_difference_as_percent_of_the_mean_size": 6.2, "mean_absolute_difference_in_changes_between_members_as_percent_of_their_mean_size": 0.0}}}]}